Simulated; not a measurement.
{"formula": "InCrBr2F", "space_group": "P4/mmm", "property": "relaxed structure and formation energy", "method": {"name": "r²SCAN+U+rVV10 (U = 1 eV on Cr)", "program": "dft", "known_error": "On oxides and halides with a U in our tests, it missed measured formation enthalpies by 0.03 eV per atom and volumes by 2% on average. Its competing phases and elements may have used any of our builds. Put on one zero, their energies agreed within 0.13 meV per atom in nine of ten, but about one magnetic run in fifty ended in another state."}, "notes": ["A learned potential took the relaxation's first steps, and DFT finished it. No distortion of lower symmetry was looked for, except any that an order of spins or orbitals brings, so the crystal may be unstable against one.", "The hull is built from a list of measured and predicted phases of these elements, in the same method. Most of those were relaxed by a learned potential and then loosely by DFT, which in a few left the potential's cell as it was.", "The energies of the metals with a U, and of O₂, F₂ and Cl₂, each have a shift that is fitted to measured formation enthalpies.", "In our tests on fluorides of Cr and Co, the method favoured the metal's higher valence by about 0.2 eV per metal atom, which bears on the energy above the hull.", "The formation energy is relative to fcc In, Cr's fitted energy, solid Br₂ and F₂'s fitted energy.", "Our list of phases has no other structure of this formula, so none was compared.", "r²SCAN+U+rVV10 can choose the wrong magnetic order, or give one to a crystal that really has none."], "caution": "Some of these results are doubtful; see the notes after them.", "values": {"formation_energy_eV_per_atom": -1.371, "energy_above_hull_meV_per_atom": 26, "band_gap_eV": 0.0, "states_at_fermi_level_per_eV_per_atom": 0.08, "unenhanced_sommerfeld_coefficient_mJ_per_K2_per_mol_of_atoms": 0.2, "density_g_per_cm3": 4.92, "volume_Å3_per_atom": 23.34, "magnetic_order": "antiferromagnetic", "kind_of_order_is_decided_in_this_method": true, "net_moment_μB_per_formula_unit": 0.0, "dimensions_of_bonding": 3, "is_polar": false, "nearest_neighbours_Å": {"Cr–F": 1.95, "Cr–Br": 2.73, "In–Br": 3.36}, "neighbours": {"In": "8 Br at 3.36 Å [InBr₈ cube]", "Cr": "2 F at 1.95 Å (180° apart) and 4 Br at 2.73 Å [CrF₂Br₄ octahedron]", "Br": "2 Cr at 2.73 Å (180° apart) and 4 In at 3.36 Å", "F": "2 Cr at 1.95 Å (180° apart)"}, "shortest_distances_of_other_pairs_Å": {"In–In": 3.9, "Cr–Cr": 3.9}, "lowest_mixture_of_other_formulas": [{"formula": "InBr", "space_group": "Cmcm", "share_of_atoms": 0.4, "formation_energy_eV_per_atom": -0.741, "structure_is_from": "the Materials Project"}, {"formula": "CrBr2", "space_group": "C2/m", "share_of_atoms": 0.3, "formation_energy_eV_per_atom": -0.964, "structure_is_from": "the Materials Project"}, {"formula": "CrF3", "space_group": "R-3c", "share_of_atoms": 0.267, "formation_energy_eV_per_atom": -3.045, "structure_is_from": "the Materials Project"}, {"formula": "Cr", "share_of_atoms": 0.033}], "energy_above_that_mixture_meV_per_atom": 26}, "structure": {"cell": {"a": 5.468, "c": 3.903}, "sites": [["In", "1a", 0, 0, 0], ["Cr", "1d", 0.5, 0.5, 0.5], ["Br", "2e", 0, 0.5, 0.5], ["F", "1c", 0.5, 0.5, 0]], "relaxed_in": "r²SCAN+U+rVV10 (U = 1 eV on Cr)", "before_relaxation": {"source": "a calculated one from the Alexandria database", "space_group": "P4/mmm", "cell": {"a": 5.589, "c": 4.005}, "sites": [["In", "1a", 0, 0, 0], ["Cr", "1d", 0.5, 0.5, 0.5], ["Br", "2e", 0, 0.5, 0.5], ["F", "1c", 0.5, 0.5, 0]]}}, "notes_on_the_results": {"notes": ["The states at the Fermi level are averaged over about 0.1 eV. Its bands overlap so little that this average may be what gives it most of them, so they and the Sommerfeld coefficient are only rough.", "Through its 8 Br, In shares faces with 2 In, edges with 4 In and 8 Cr, and corners with 8 In. Through its 4 Br and 2 F, Cr shares edges with 8 In, and corners with 6 Cr (Cr–F/Br–Cr 180°).", "The relaxed crystal is itself among the listed phases, one from Alexandria.", "The lowest calculated mixture of competing phases rests on the fitted energy of Cr, with which that metal's compounds are usually off by 0.1 eV for each of its atoms, and seldom by over 0.3. Alloys and other metal-rich compounds of Cr are left out in r²SCAN+U+rVV10, and one of them might lower the mixture.", "The Cr ions lie on a symmetry axis and, by a rough count from the net moment, may have their d level partly filled, and no run started from a Jahn–Teller distortion that alternates from ion to ion. So r²SCAN+U+rVV10 could have missed a gap that needs such a distortion, or an order of the orbitals or charges.", "Occupations of the d shells' natural orbitals, out of 1 for each spin, with U = 1 eV on Cr: Cr, majority 0.99 × 3, 0.96, 0.22 and minority 0.13, 0.09, 0.05 × 2, 0.03.", "The electrons with a U may settle in several states, and this is the lowest that a search found in this cell.", "It has no gap, as the valence and conduction bands overlap, by at least 0.19 eV.", "The crystal comes out as a metal with its U, which suits insulators: a U favours moments, and an order of charges or orbitals that would open a gap can be missed."]}, "run_times": {"relaxation_and_ground_state": ["The learned potential PET-OMat, first guess at the structure, which DFT may not use (5 atoms): 9 s on 4 vCPUs (AMD EPYC).", "r²SCAN+U+rVV10 single point, 13 runs (spin-polarised): from 9 s (5 atoms, 72 k-points) to 20 s (10 atoms, 90 k-points, light settings) on 4 vCPUs (Intel Xeon), summing to 2.9 min.", "r²SCAN+U+rVV10 search for the lowest filling of the orbitals, 2 runs (spin-polarised, light settings): 13 s (5 atoms, 36 k-points) and 15 s (10 atoms, 18 k-points) on 4 vCPUs (Intel Xeon).", "r²SCAN+U+rVV10 relaxation, 3 runs (spin-polarised): from 12 s (5 atoms, 300 k-points, 6 steps) to 24 s (10 atoms, 392 k-points, 4 steps) on 16 vCPUs (Intel Xeon), summing to 54 s.", "r²SCAN+U+rVV10 single point with band energies, 3 runs (10 atoms, 392 k-points, spin-polarised): from 11 s (bands at 13 k-points) to 20 s (bands at 326 k-points) on 16 vCPUs (Intel Xeon), summing to 51 s.", "Together these used 42 vCPU-minutes."]}}